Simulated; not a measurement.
{"formula": "Sc2CoSi3", "space_group": "Cm", "property": "optical response and colour of a metal", "method": {"name": "r²SCAN", "program": "dft", "known_error": "In our tests on 21 metals, its reflectance near 633 nm missed the measured one by 4 percentage points in the median, but by 19 to 28 in copper, TiN and AuAl₂, and in an earlier test by 38 in VN."}, "notes": ["The spectrum is that of independent particles, without local fields or spin–orbit coupling. The free electrons' damping isn't calculated, but taken as 0.1 eV. The transitions between bands are smeared by 0.1 eV, and their lifetimes, which would smooth peaks and dips, are left out.", "A reflectance is a flat surface's at normal incidence, and the colour is that of its mirror reflection in daylight. They and ε are means over polarisations. The film is free-standing and has that mean ε, and the sunlight is AM1.5G. The sphere is far smaller than the wavelength, and a value for a range is a mean over photon energy.", "The lowest plasmon is taken as the first energy at which ε₁ rises through zero with an ε₂ under 2, or under 5 if that zero is sharp. The strongest peak of energy loss can lie far higher. Over 8 eV ε₁ often grazes zero, so the plasmon can be many eV wide, and another zero could have counted. Its energy hasn't been tested against measurement.", "The remaining notes are on the crystal's structure and ground state.", "r²SCAN puts the magnetic metals Cr, Fe and Co too low in energy beside many of their compounds, so one that has been made can seem unstable, most of all where that element is among its competing phases."], "structure": {"cell": {"a": 9.517, "b": 3.962, "c": 6.41, "beta": 130.75}, "sites": [["Sc", "2a", 0, 0, 0], ["Sc", "2a", 0.1134, 0, 0.6017], ["Co", "2a", 0.383, 0, 0.557], ["Si", "2a", 0.3818, 0, 0.1967], ["Si", "2a", 0.6785, 0, 0.9464], ["Si", "2a", 0.7367, 0, 0.4133]], "relaxed_in": "r²SCAN", "starting_structure": "a calculated one from the Alexandria database"}, "values": {"unscreened_plasma_energy_of_free_electrons_eV": 3.16, "least_unscreened_plasma_energy_over_polarisations_eV": 2.69, "polarisation_of_plasmon_and_onset": "in the direction in which the crystal conducts best", "lowest_plasmon_eV": 17.67, "interband_onset_eV": null, "reflectance_percent": {"450 nm": 49, "550 nm": 53, "633 nm": 56, "650 nm": 56}, "permittivity_at_633_nm": {"ε1": -0.56, "ε2": 23}, "interband_ε2": {"0.5 eV": 58, "0.75 eV": 53, "1 eV": 38, "1.25 eV": 30, "1.5 eV": 28, "2 eV": 22, "3 eV": 15, "5 eV": 12}, "plasmonic_quality_−ε1/ε2_at_633_nm": 0.02, "colour_CIELAB": {"L*": 78, "a*": 1, "b*": 4, "C*": 5}, "sunlight_absorbed_by_an_opaque_piece_percent": 43, "daylight_through_a_10_nm_film_percent": 23, "width_of_hyperbolic_range_eV": 0.0, "absorption_of_a_small_sphere_in_water_um2_per_um3": {"400 to 700 nm": 14, "700 to 1350 nm": 4.6}, "mean_interband_ε2_from_800_to_2500_nm": 40}, "ground_state": {"method": "r²SCAN", "program": "dft", "energy_above_hull_meV_per_atom": 121, "magnetic_order": "none"}, "notes_on_the_results": {"notes": ["The free electrons' plasma energy is 3.16 eV (3.4 at 54° from a, 3.3 along b and 2.7 at 14° from c). The plasmon is given for light polarised in the direction in which the crystal conducts best. That polarisation's ε₁ first rises through zero at 0.48 eV, but with an ε₂ of 59 that is too damped to count as a plasmon. The lowest zero that is sharp, or has little loss, is the plasmon at 17.67 eV.", "Up to 8 eV, the mean ε₂ of the transitions between bands has a local peak of 62 at 0.4 eV. For light polarised in the direction in which the crystal conducts best, the ε₂ of the transitions between bands is already over 1 at 0.3 eV, the lowest energy that is looked at, so no onset is given. A clear window, in which it stays under 1 just above the plasmon, is looked for only where the plasmon lies under 5 eV.", "At 633 nm, by axis, ε is −4.1 + 29i nearly perpendicular to the bc plane, −2.8 + 20i along b and 5.2 + 20i at 4° from c. Depending on the polarisation, the reflectance runs from 50 to 62%, a contrast of 12 points.", "The absorption of a small sphere of it in water has no strong, clear peak between 0.5 and 5 eV, but rises to 45 μm² per μm³ by 5 eV. The sphere's plasmon needs ε₁ near −3.5 and a small ε₂.", "From 0.83 eV to 3.00 eV, ε₁ is negative for one polarisation and positive for another, and that is the widest of several such stretches. But to count as hyperbolic it has to be larger in size than ε₂ in both, and no such range is 0.05 eV wide. Within that stretch it comes nearest at 2.08 eV, where ε is −4.8 + 24i nearly perpendicular to the bc plane and 4.8 + 19i at 4° from c."]}, "run_times": {"this_property": ["r²SCAN single point with independent-particle optics (6 atoms, 672 k-points, 336-point k-mesh for the optics, 70 bands, k·p interpolation between the k-points): 63 s on 4 vCPUs (AMD EPYC)."]}}